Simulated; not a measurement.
{"formula": "SrMgSbI", "space_group": "R-3m", "property": "relaxed structure and formation energy", "method": {"name": "r²SCAN+rVV10", "program": "dft", "known_error": "On layered crystals in our tests, it missed measured formation enthalpies by 0.08 eV per atom and volumes by 1.9% on average. Its competing phases and elements may have used any of our builds. Put on one zero, their energies agreed within 0.13 meV per atom in nine of ten, but about one magnetic run in fifty ended in another state."}, "notes": ["The values with spin–orbit coupling rest on a further run, with no atom moved. All the others leave it out.", "The hull is built from a list of measured and predicted phases of these elements, in the same method. Most of those were relaxed by a learned potential and then loosely by DFT, which in a few left the potential's cell as it was.", "Our list of phases has no other structure of this formula, so none was compared.", "The gap in r²SCAN+rVV10 is typically 20 to 30% too narrow, by our tests.", "With spin–orbit coupling a gap in r²SCAN+rVV10 is usually too narrow, so it needn't be nearer the real one than the gap without."], "structure": {"cell": {"a": 4.714, "c": 44.465}, "sites": [["Sr", "6c", 0, 0, 0.0882], ["Mg", "6c", 0, 0, 0.3109], ["Sb", "6c", 0, 0, 0.376], ["I", "6c", 0, 0, 0.2044]], "relaxed_in": "r²SCAN+rVV10", "before_relaxation": {"source": "a calculated one from the Alexandria database", "space_group": "R-3m", "cell": {"a": 4.77, "c": 46.716}, "sites": [["Sr", "6c", 0, 0, 0.0847], ["Mg", "6c", 0, 0, 0.3118], ["Sb", "6c", 0, 0, 0.3744], ["I", "6c", 0, 0, 0.2098]]}}, "values": {"formation_energy_eV_per_atom": -1.303, "energy_above_hull_meV_per_atom": 8, "cohesive_energy_eV_per_atom": 3.31, "band_gap_eV": 1.8, "gap_is_direct": false, "least_direct_gap_eV": 2.4, "density_g_per_cm3": 4.2, "volume_Å3_per_atom": 35.66, "magnetic_order": "none", "formation_energy_with_spin_orbit_eV_per_atom": -1.296, "band_gap_with_spin_orbit_eV": 1.6, "least_direct_gap_with_spin_orbit_eV": 2.21, "dimensions_of_bonding": 2, "is_polar": false, "nearest_neighbours_Å": {"Mg–Sb": 2.87, "Sr–I": 3.27}, "neighbours": {"Sr": "3 I at 3.27 Å and 3 Sb at 3.39 Å", "Mg": "4 Sb (3 at 2.87 and 1 at 2.90 Å) and 3 Mg at 3.37 Å", "Sb": "4 Mg (3 at 2.87 and 1 at 2.90 Å) and 3 Sr at 3.39 Å", "I": "3 Sr at 3.27 Å [ISr₃ trigonal pyramid]"}, "shortest_distances_of_other_pairs_Å": {"Sr–Mg": 4.0}, "lowest_mixture_of_other_formulas": [{"formula": "SrMg2Sb2", "space_group": "P-3m1", "share_of_atoms": 0.625, "formation_energy_eV_per_atom": -0.931, "structure_is_from": "the Materials Project"}, {"formula": "SrI2", "space_group": "Pnma", "share_of_atoms": 0.375, "formation_energy_eV_per_atom": -1.944, "structure_is_from": "the Materials Project"}], "energy_above_that_mixture_meV_per_atom": 8}, "notes_on_the_results": {"notes": ["DFT reaches this structure both by itself and after a learned potential has taken the relaxation's first steps. No distortion of lower symmetry was looked for, except any that an order of spins or orbitals brings, so the crystal may be unstable against one.", "Through its 3 I, Sr shares corners with 6 Sr (Sr–I–Sr 92°). That count leaves out Mg and Sb.", "The strongest bonds, judged by their lengths, form layers, and the shortest contact between those is I–I at 4.32 Å.", "The formation energy is relative to fcc Sr (ferromagnetic in r²SCAN+rVV10, unlike the real metal; the moments lower that metal by about 8 meV per Sr atom), hcp Mg, rhombohedral Sb and solid I₂.", "No moments survive from a start with parallel spins.", "The band gap is indirect, from Γ to the zone-boundary point k = (0, 0.5, 1). The least direct gap lies at Γ. Here k is in the reciprocal axes of the conventional cell."]}, "run_times": {"relaxation_and_ground_state": ["The learned potential PET-MAD, first guess at the structure, which DFT may not use (8 atoms): 19 s on 4 vCPUs (AMD EPYC).", "r²SCAN+rVV10 single point, 3 runs (8 atoms): from 6 s (25 k-points) to 10 s (49 k-points, spin-polarised) on 4 vCPUs (Intel Xeon), summing to 26 s.", "r²SCAN+rVV10 relaxation, 2 runs (8 atoms, 6 steps): 16 s (16 k-points) and 20 s (49 k-points) on 4 vCPUs (Intel Xeon).", "r²SCAN+rVV10 relaxation (8 atoms, 128 k-points, 2 steps): 10 s on 16 vCPUs (Intel Xeon).", "r²SCAN+rVV10 single point with band energies, 2 runs (8 atoms, 49 k-points): 9 s (bands at 14 k-points) and 15 s (bands at 35 k-points) on 4 vCPUs (Intel Xeon).", "r²SCAN+rVV10+SOC single point with band energies, 2 runs (8 atoms, 25 k-points): 6 s (with a search for the band edges over many further k-points) and 7 s (bands at 8 k-points) on 16 vCPUs (AMD EPYC).", "Together these used 13 vCPU-minutes."]}}